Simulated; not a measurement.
{"property": "binding of a point defect to a dislocation", "host": "InP", "host_structure": "zinc-blende", "dislocation": "30° Shockley partial", "burgers_vector": "1/6⟨112⟩, 2.41 Å long", "line": "⟨110⟩", "glide_plane": "{111}", "core": "P core", "form": "glide set, with its core atoms paired along the line", "defect": "Ge in place of P", "series": ["Substitutes for P, and its vacancy, at the 30° Shockley partial (P core) in InP, by defect", "Ge in place of P at the dislocations of InP, by dislocation"], "definition": "The defect's energy in the perfect crystal less that at its best place found at the core, each over the same cell without it, so that a positive value means attraction. The defect is defined by the atoms added and removed, and may take any shape. The main value has the Fermi level at the middle of each method's own gap, and on each side the charge that HSE06 makes stable there, among those found. The cores' own bands keep their filling.", "cell": "A periodic cell of 576 atoms, 16.7 Å long along the line, has two straight dislocations of opposite sign, joined by a ribbon of intrinsic stacking fault. Each lies 20 Å from the nearest other, and the cell was strained to cancel its mean stress, except along the line. The two cores are chemically unlike, and can carry opposite charges, which shifts each one's electrostatic potential. One dislocation takes the defect.", "method": "Plane-wave PAW DFT in our DFT code, at 0 K, with no vibrations or spin–orbit coupling. Every run has a cutoff of 330 eV (the middle of its fade, and below the program's default for many elements) and Gaussian smearing of 0.01 eV. r²SCAN relaxed the structures, at its own lattice. The values in HSE06 and a dielectric-dependent r²SCAN hybrid (10.3% exact exchange, which is 1/ε∞ in r²SCAN) are single points on those. Each supercell's energy follows our DFT code's search for lower electronic states, magnetic ones included. The reference is a perfect supercell of 576 atoms with the same length along the line. Forces are under 0.02 eV/Å, at the k-point (¼, ¼, ¼). Charged cells have Kumagai and Oba's correction, with r²SCAN's static permittivity (a mean of 12.7), and the two cells are aligned by the potential at the atoms farthest from the cores. A charge counts only where our own test finds its carriers bound to the defect, and not spread through the cell or along a core. A carrier that only a hybrid's own relaxation would trap is missed.", "search": "At the core the learned potential PET-MAD made 64 relaxations, from unlike sites and from random leaps. At each charge of the main search another learned potential relaxed 44 starts. DFT relaxed 10 structures: the lowest of those and some sites picked for their strain or bonding, and at other charges its own lowest and some with a bond opened. The perfect crystal was searched likewise, with 7 in DFT.", "known_errors": "This kind of calculation missed its small check against measurements. In Si, r²SCAN binds neutral O 44% and neutral B 90% more strongly than measured, and neutral Au 53% more weakly, though measurements average over sites. A weaker check of sites, mostly against images of nitride alloys, passed with 9 of 10: in eight cases in GaN, AlN and diamond (four from one experiment) r²SCAN puts the solute on the observed side of the core, as its size alone would, and in GaN it picks the dislocation that gathers more Al, but not the one that gathers more Mg. Binding energies in other hosts, and the charge levels, are unchecked. In 15 repeats, a cell with 1.8 times the atoms changed r²SCAN's binding by 0.025 eV (3%) on average, and by up to 0.08 eV (20%) for a charged dopant in GaAs. In 5, a longer line changed it by 0.016 eV (1%) on average. In 29 random cases, two searches from different seeds, one twice as wide and neither with exchanges of atoms, gave main values within 0.05 eV in 25. For a vacancy and an interstitial in SiC they differed by 0.6 and 0.7 eV (19 and 66%). In 6 cases the energy at some charge differed by over 0.1 eV, so the other charges and the levels are less sure. On 67 bindings in 14 semiconductors, r²SCAN in VASP differed by 0.024 eV (2%) on average, and at most by 0.18 eV (43%), for Cu in InP. That leaves out five in which VASP ended in another spin state, and those in which it gave no value. In 58 tests of r²SCAN, PBEsol and RPBE on small cells, these settings gave forces within 0.5% of those at 600 eV with the default cores.", "doubts": ["A charged defect's binding here includes the electrostatic potential of a charged line, which depends on the distance to the other core, and in a real crystal on its screening."], "charge": {"at_the_core": -1, "in_the_perfect_crystal": -1}, "binding_energy_eV": {"r²SCAN": 0.63, "HSE06": 0.65, "dielectric-dependent r²SCAN hybrid": 0.65}, "agreement": "All find attraction. They span 0.02 eV, or 3% of their mean size.", "by_charge": {"+3": {"r²SCAN at the core": "not calculated", "r²SCAN in the perfect crystal": "leaves holes in a band"}, "+2": {"r²SCAN at the core": "not calculated", "r²SCAN in the perfect crystal": "leaves holes in a band"}, "+1": {"r²SCAN at the core": "changes the other dislocation's bonds, probably by passing carriers to it", "r²SCAN in the perfect crystal": "4 In at 2.57–2.63 Å, 0.0 μB"}, "0": {"r²SCAN at the core": "leaves holes in a band", "r²SCAN in the perfect crystal": "4 In at 2.57–2.62 Å, 1.0 μB"}, "−1": {"r²SCAN at the core": "1 P + 3 In at 2.41–2.62 Å, 0.0 μB", "r²SCAN in the perfect crystal": "4 In at 2.56 Å, 0.0 μB", "binding_eV": {"r²SCAN": 0.63, "HSE06": 0.65}}}, "charge_levels": {"about": "Transitions between the charges that count, in eV above the perfect crystal's valence edge, so with no shallow, hydrogen-like ones. HSE06 has only the charges that r²SCAN makes stable in or near its gap, at the core or in the crystal. The core's are given only within the window in which the clean core stays neutral, as judged by the clean array's bands and by opening a bond to trap two carriers.", "r²SCAN": {"crystal's_gap": 1.03, "in_the_perfect_crystal": {"0/−1": 0.12}, "window": [0.49, 0.99], "at_the_core": "none found", "binding_eV_with_the_Fermi_level_at_the_window's_ends": [0.63, 0.63]}, "HSE06": {"crystal's_gap": 1.36, "in_the_perfect_crystal": {"0/−1": 0.22}, "window": [0.55, 1.29], "at_the_core": "none found", "binding_eV_with_the_Fermi_level_at_the_window's_ends": [0.65, 0.65]}}, "by_place": {"about": "r²SCAN's binding at each unlike place that it relaxed, with the charge −1 there and in the perfect crystal.", "columns": ["x from the core's middle (Å)", "y", "the clean site's volume (% over the crystal's)", "nearest atoms", "binding (eV)"], "rows": [[-0.2, -0.5, -3.5, "1 P + 3 In at 2.41–2.62 Å", 0.63], [-0.3, -0.5, -4.3, "1 P + 3 In at 2.42–2.62 Å", 0.62], [-3.4, -0.4, 5.1, "4 In at 2.58–2.61 Å", 0.39], [-2.0, 3.0, 5.9, "4 In at 2.59–2.60 Å", 0.35], [10.1, 9.9, 0.0, "4 In at 2.56 Å", 0.01, "between the dislocations"], [1.1, -4.0, -5.0, "4 In at 2.52–2.55 Å", -0.14]]}, "structures_in_r²SCAN": {"about": "Of the main states. Atoms are given in Å from the guest, with z along the line, and at the core y normal to {111}. The crystal's nearest neighbours are 2.56 Å apart. A Löwdin charge depends on its basis, and suits only a comparison of the two places.", "clean_core": {"period_ang": 8.35, "in_8.35_ang_of_line": {"rings_of_3_4_5_or_7_atoms": {"5": 3}, "atoms_without_their_four_usual_neighbours": {"P bonded to 3 In and 1 P": 2}}, "shortest_and_longest_bonds_ang": {"In–P": [2.51, 2.68], "P–P": [2.24, 2.24]}, "least_and_greatest_bond_angle_deg": [89, 127]}, "at_the_core": {"ang_from_the_core's_middle": 0.6, "side": "the extra half-plane's (compressed)", "clean_site's_Voronoi_volume_percent_over_the_crystal's": -3.5, "clean_site's_neighbours": {"In": 3, "P": 1}, "electron's_potential_energy_at_the_clean_site_over_the_far_atoms'_eV": -0.64, "nearest_atoms": "1 P + 3 In at 2.41–2.62 Å", "ang_off_its_site": 0.08, "host_atoms_that_moved_over_0.3_bonds": 0, "Lowdin_charge_e": -0.2, "moment_added_to_the_cell_muB": 0.0, "charge_correction_eV": 0.05, "atoms": ["Ge 0.00 0.00 0.00", "P -0.04 -0.01 -2.41", "In 2.28 1.04 0.45", "In -0.03 -2.47 0.79", "In -2.12 1.05 1.12", "P -3.60 0.19 -0.83", "In -2.29 1.04 -2.84", "P 1.23 -3.45 -1.22", "P 3.55 0.15 -1.58", "In -0.05 -2.47 -3.15", "P 1.94 3.57 0.01", "In 2.09 1.00 -3.52", "P 3.29 0.19 2.67", "P -2.44 -3.30 1.07", "P -1.88 3.58 1.70", "In -3.62 -2.37 -0.96", "P 1.08 -3.19 2.98", "In 3.53 -2.40 -1.42"]}, "in_the_perfect_crystal": {"nearest_atoms": "4 In at 2.56 Å", "ang_off_its_site": 0.0, "host_atoms_that_moved_over_0.3_bonds": 0, "Lowdin_charge_e": -0.38, "moment_added_to_the_cell_muB": 0.0, "charge_correction_eV": 0.05, "atoms": ["Ge 0.00 0.00 0.00", "In -1.21 0.85 2.09", "In -1.21 0.85 -2.09", "In 0.00 -2.56 0.00", "In 2.41 0.85 0.00", "P -0.01 0.00 4.20", "P -0.01 0.00 -4.20", "P 2.44 3.43 0.00", "P -1.22 3.43 2.11", "P -1.22 3.43 -2.11", "P -2.42 -3.44 0.00", "P 3.65 0.01 2.09", "P 1.21 -3.44 2.09", "P 1.21 -3.44 -2.09", "P 3.65 0.01 -2.09", "P -3.64 0.01 2.11", "P -3.64 0.01 -2.11"]}}, "run_times": ["r²SCAN relaxation of the host alone in the dipole's cell, with a search for lower electronic states, in our DFT code (576 atoms): 53 s on one H100.", "a search of a defect's sites and shapes, with the learned potential PET-MAD, 2 runs (576 atoms): 135 to 175 s each on 16 vCPUs (AMD EPYC, Intel Xeon).", "r²SCAN relaxation of the defect in the dipole's cell, with a search for lower electronic states, in our DFT code, 2 runs (576 atoms): 52 to 55 s each on one H100.", "r²SCAN relaxation of the defect in the dipole's cell, with a search for lower electronic states, in our DFT code, 8 runs (576 atoms): 49 to 115 s each on one H200.", "relaxations with a learned potential, and not DFT, 8 runs (576 atoms): 4 to 8 s each on one shared H100.", "HSE06 single point of the defect in the dipole's cell, with a search for lower electronic states, in our DFT code, 2 runs (576 atoms): 108 to 114 s each on one H200.", "HSE06 single point of the host alone in the dipole's cell, with a search for lower electronic states, in our DFT code (576 atoms): 116 s on one H100.", "r²SCAN relaxation of carriers that the clean core traps, in the dipole's cell, with a search for lower electronic states, in our DFT code, 2 runs (576 atoms): 64 to 370 s each on one H200.", "HSE06 single point of carriers that the clean core traps, in the dipole's cell, with a search for lower electronic states, in our DFT code (576 atoms): 123 s on one H100.", "dielectric-dependent r²SCAN hybrid single point of the defect in the dipole's cell, with a search for lower electronic states, in our DFT code (576 atoms): 145 s on one H200.", "dielectric-dependent r²SCAN hybrid single point of the host alone in the dipole's cell, with a search for lower electronic states, in our DFT code (576 atoms): 146 s on one H200.", "r²SCAN relaxation of the host alone in the perfect supercell, with a search for lower electronic states, in our DFT code (576 atoms): 46 s on one H100.", "r²SCAN relaxation of the defect in the perfect supercell, with a search for lower electronic states, in our DFT code, 5 runs (576 atoms): 52 to 182 s each on one H200.", "r²SCAN relaxation of the defect in the perfect supercell, with a search for lower electronic states, in our DFT code, 2 runs (576 atoms): 97 to 125 s each on one H100.", "HSE06 single point of the defect in the perfect supercell, with a search for lower electronic states, in our DFT code, 3 runs (576 atoms): 107 to 338 s each on one H200.", "HSE06 single point of the host alone in the perfect supercell, with a search for lower electronic states, in our DFT code (576 atoms): 111 s on one H200.", "dielectric-dependent r²SCAN hybrid single point of the defect in the perfect supercell, with a search for lower electronic states, in our DFT code (576 atoms): 157 s on one H100.", "dielectric-dependent r²SCAN hybrid single point of the host alone in the perfect supercell, with a search for lower electronic states, in our DFT code (576 atoms): 148 s on one H200."]}